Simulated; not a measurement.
{"formula": "SiO2", "space_group": "C222_1", "property": "infrared spectrum", "method": {"name": "r²SCAN, from the harmonic vibrations at Γ and the Born charges", "program": "dft", "known_error": "In our tests of r²SCAN on 200 measured infrared and Raman lines of 41 crystals, half of the frequencies were within 1.6% and nine in ten within 7%, soft ones worst, but no intensity was compared with a measurement."}, "notes": ["By symmetry, the optical modes are 8A, seen in Raman spectra alone; and 9B1 + 8B2 + 8B3, seen in both Raman and infrared spectra.", "Only a few kinds of bond are examined in naming a mode's motion, so it may also stretch others.", "The lines are at their harmonic, transverse frequencies. Stability away from Γ wasn't calculated. Intensities are areas, averaged over directions and for a mole of the formula as it's written. A relative one has the largest as 100, and is null where symmetry forbids the line. Brackets give the direction of the field that is absorbed. Only the main shares of the kinetic energy are given.", "The remaining notes are on the crystal's structure and ground state.", "The gap in r²SCAN is typically 20 to 30% too narrow, by our tests."], "caution": "Some of these results are doubtful; see the notes after them.", "values": {"infrared_active_lines": 25, "strongest_line_cm-1": 1083, "its_intensity_km_per_mol": 613, "total_intensity_km_per_mol": 2495, "highest_polar_longitudinal_frequency_cm-1": 1283, "lines": [{"frequency_cm-1": 52, "symmetry": "B1 (∥ c)", "relative_intensity": 0, "raman_active": true, "kinetic_energy": "O 63%, Si 37%"}, {"frequency_cm-1": 65, "symmetry": "B3 (∥ a)", "relative_intensity": 0, "raman_active": true, "kinetic_energy": "O 99%"}, {"frequency_cm-1": 92, "symmetry": "A", "relative_intensity": null, "raman_active": true, "kinetic_energy": "O 74%, Si 26%"}, {"frequency_cm-1": 126, "symmetry": "B2 (∥ b)", "relative_intensity": 0, "raman_active": true, "kinetic_energy": "O 98%"}, {"frequency_cm-1": 215, "symmetry": "A", "relative_intensity": null, "raman_active": true, "kinetic_energy": "O 80%, Si 20%"}, {"frequency_cm-1": 226, "symmetry": "B3 (∥ a)", "relative_intensity": 0, "raman_active": true, "kinetic_energy": "O 89%"}, {"frequency_cm-1": 254, "symmetry": "B1 (∥ c)", "relative_intensity": 0, "raman_active": true, "kinetic_energy": "O 88%"}, {"frequency_cm-1": 276, "symmetry": "A", "relative_intensity": null, "raman_active": true, "kinetic_energy": "O 93%"}, {"frequency_cm-1": 336, "symmetry": "B2 (∥ b)", "relative_intensity": 0, "raman_active": true, "kinetic_energy": "O 81%, Si 19%"}, {"frequency_cm-1": 340, "symmetry": "B1 (∥ c)", "relative_intensity": 1, "raman_active": true, "kinetic_energy": "O 94%"}, {"frequency_cm-1": 377, "symmetry": "B2 (∥ b)", "relative_intensity": 0, "raman_active": true, "kinetic_energy": "O 99%"}, {"frequency_cm-1": 387, "symmetry": "A", "relative_intensity": null, "raman_active": true, "kinetic_energy": "O 88%"}, {"frequency_cm-1": 422, "symmetry": "B3 (∥ a)", "relative_intensity": 4, "raman_active": true, "kinetic_energy": "O 80%, Si 20%"}, {"frequency_cm-1": 429, "symmetry": "B1 (∥ c)", "relative_intensity": 4, "raman_active": true, "kinetic_energy": "O 71%, Si 29%"}, {"frequency_cm-1": 446, "symmetry": "B3 (∥ a)", "relative_intensity": 13, "raman_active": true, "kinetic_energy": "O 59%, Si 41%"}, {"frequency_cm-1": 450, "symmetry": "B2 (∥ b)", "relative_intensity": 29, "raman_active": true, "kinetic_energy": "O 66%, Si 34%"}, {"frequency_cm-1": 462, "symmetry": "B1 (∥ c)", "relative_intensity": 22, "raman_active": true, "kinetic_energy": "O 62%, Si 38%"}, {"frequency_cm-1": 464, "symmetry": "A", "relative_intensity": null, "raman_active": true, "kinetic_energy": "O 71%, Si 29%"}, {"frequency_cm-1": 500, "symmetry": "B3 (∥ a)", "relative_intensity": 13, "raman_active": true, "kinetic_energy": "O 53%, Si 47%"}, {"frequency_cm-1": 699, "symmetry": "B2 (∥ b)", "relative_intensity": 0, "raman_active": true, "kinetic_energy": "Si 79%, O 21%"}, {"frequency_cm-1": 760, "symmetry": "A", "relative_intensity": null, "raman_active": true, "kinetic_energy": "Si 96%"}, {"frequency_cm-1": 780, "symmetry": "B3 (∥ a)", "relative_intensity": 4, "raman_active": true, "kinetic_energy": "Si 88%", "motion": "stretches Si–O"}, {"frequency_cm-1": 781, "symmetry": "A", "relative_intensity": null, "raman_active": true, "kinetic_energy": "Si 87%"}, {"frequency_cm-1": 784, "symmetry": "B1 (∥ c)", "relative_intensity": 9, "raman_active": true, "kinetic_energy": "Si 85%, O 15%", "motion": "stretches Si–O"}, {"frequency_cm-1": 809, "symmetry": "B2 (∥ b)", "relative_intensity": 3, "raman_active": true, "kinetic_energy": "Si 78%, O 22%", "motion": "stretches Si–O"}, {"frequency_cm-1": 1082, "symmetry": "B1 (∥ c)", "relative_intensity": 1, "raman_active": true, "kinetic_energy": "O 77%, Si 23%", "motion": "stretches Si–O"}, {"frequency_cm-1": 1083, "symmetry": "B2 (∥ b)", "relative_intensity": 100, "raman_active": true, "kinetic_energy": "O 76%, Si 24%", "motion": "stretches Si–O"}, {"frequency_cm-1": 1086, "symmetry": "A", "relative_intensity": null, "raman_active": true, "kinetic_energy": "O 77%, Si 23%", "motion": "stretches Si–O"}, {"frequency_cm-1": 1087, "symmetry": "B3 (∥ a)", "relative_intensity": 95, "raman_active": true, "kinetic_energy": "O 77%, Si 23%", "motion": "stretches Si–O"}, {"frequency_cm-1": 1106, "symmetry": "B1 (∥ c)", "relative_intensity": 70, "raman_active": true, "kinetic_energy": "O 83%, Si 17%", "motion": "stretches Si–O"}, {"frequency_cm-1": 1170, "symmetry": "B1 (∥ c)", "relative_intensity": 32, "raman_active": true, "kinetic_energy": "O 94%", "motion": "stretches Si–O"}, {"frequency_cm-1": 1184, "symmetry": "B2 (∥ b)", "relative_intensity": 0, "raman_active": true, "kinetic_energy": "O 83%, Si 17%", "motion": "stretches Si–O"}, {"frequency_cm-1": 1258, "symmetry": "B3 (∥ a)", "relative_intensity": 4, "raman_active": true, "kinetic_energy": "O 78%, Si 22%", "motion": "stretches Si–O"}]}, "structure": {"cell": {"a": 4.932, "b": 8.827, "c": 8.202}, "sites": [["Si", "8c", 0.0914, 0.1639, 0.0628], ["O", "4a", 0.1912, 0, 0], ["O", "4b", 0, 0.1544, 0.25], ["O", "8c", 0.1593, 0.2187, 0.549]], "relaxed_in": "r²SCAN", "starting_structure": "a calculated one from the Materials Project"}, "ground_state": {"method": "r²SCAN", "program": "dft", "energy_above_hull_meV_per_atom": 9, "magnetic_order": "none"}, "notes_on_the_results": {"notes": ["The second strongest line, at 1087 cm⁻¹, is 95% as strong as the strongest, so a small error could make them change places.", "The Born charges, as means over directions and each element's atoms, are 3.36 for Si and −1.68 for O. A line's dipole needn't follow from the mean Born charges, since their principal values run from −3.11 to −1.02 for O.", "The remaining notes are on the crystal's structure and ground state.", "The crystal's relaxation moved far from the starting structure.", "The crystal lies 9 meV per atom above another structure of this formula, a measured one (COD 9005017) in space group P3_221."]}, "run_times": {"this_property": ["r²SCAN DFPT Γ-point phonons, permittivity and Born charges with their ground state (12 atoms, 48 k-points, further k-points of its own for the field's response): 22 s on 16 vCPUs (AMD EPYC)."]}}